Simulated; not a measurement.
{"formula": "Ag2GeS3", "space_group": "Cmc2_1", "property": "core-level binding energy in X-ray photoemission", "of": {"line": "Ge 3d5/2"}, "method": {"name": "HSE06 without the valence electrons' spin–orbit coupling, with a core electron taken out of one atom in a supercell of 48 atoms, and the valence electrons relaxed (ΔSCF)", "program": "dft", "known_error": "In our tests without moments, this calculation in HSE06 put 15 measured lines of elements past Ti too low by 0.4 to 2.8 eV, so only differences between one element's crystals should be set against measurements."}, "notes": ["The hole leaves the supercell charged. The DFT code adds 0.27 eV for its periodic images, with the electrons' permittivity of 6.8 to 7.6 that it gives in r²SCAN.", "Counted from the valence band's top, an energy tells as much of that top as of the atom's charge, and a spectrum that is counted from the Fermi level would lie higher.", "The energies are the calculation's own, with no measured line to set their scale. In the supercell, the DFT code's search for a lower state of the electrons was off. Satellites, vibrations and surfaces are left out.", "The remaining notes are on the crystal's structure and ground state.", "r²SCAN puts Cu's and Ag's filled d levels too high, so such a compound's gap is typically 0.6 to 1.1 eV too narrow, and can close."], "caution": "The crystal's structure or ground state is in some doubt; see the notes after the results.", "structure": {"cell": {"a": 11.814, "b": 7.04, "c": 6.451}, "sites": [["Ag", "8b", 0.1549, 0.1475, 0], ["Ge", "4a", 0, 0.3407, 0.4713], ["S", "4a", 0, 0.3592, 0.8348], ["S", "8b", 0.1565, 0.1956, 0.3889]], "relaxed_in": "r²SCAN", "starting_structure": "a calculated one from the Materials Project"}, "values": {"binding_energy_from_the_valence_band_top_eV": 29.86, "counted_from": "the valence band's top"}, "ground_state": {"method": "r²SCAN", "program": "dft", "energy_above_hull_meV_per_atom": 5, "magnetic_order": "none"}, "notes_on_the_results": {"notes": ["The same calculation in plain r²SCAN gives 31.02 eV. Part of that difference is the core's own, and alike in all of the element's crystals.", "The remaining notes are on the crystal's structure and ground state.", "The crystal lies 5 meV per atom above another structure of this formula, one from our own calculations in space group Cc."]}, "run_times": {"this_property": ["HSE06 single point (12 atoms, 32 k-points): 22 s on 16 vCPUs (AMD EPYC).", "r²SCAN DFPT permittivity and Born charges with their ground state (12 atoms, 120 k-points, further k-points of its own for the field's response): 94 s on 16 vCPUs (AMD EPYC).", "pydefect, image-charge correction: 2 s on 4 vCPUs (AMD EPYC).", "HSE06 ΔSCF core-level binding energy from a ground state and a spin-polarised core-hole run (48 atoms, 8 k-points): 42 min on 32 vCPUs (Intel Xeon).", "r²SCAN single point (12 atoms, 32 k-points): 12 s on 4 vCPUs (AMD EPYC).", "r²SCAN ΔSCF core-level binding energy from a ground state and a spin-polarised core-hole run (48 atoms, 8 k-points): 91 s on 16 vCPUs (AMD EPYC).", "Together these used 23 vCPU-hours."]}}